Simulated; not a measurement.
{"formula": "Ra2CoMoO6", "space_group": "Fm-3m", "property": "orbital make-up of the electronic states", "method": {"name": "r²SCAN+U (U = 2.3 eV on Co and 2.7 eV on Mo), with Löwdin's projections of the states", "program": "our DFT code", "known_error": "In our tests on eleven compounds of Cr to Ni, VASP's U, which acts on other orbitals than our DFT code's, gave the d states 1 to 9 points more of the valence edge, in one made the lowest empty state another band's, and moved the d states' centre up by up to 0.4 eV and the anion's p down by up to 0.6 in the five where those were compared, while another choice of orbitals often changes a share by 10 to 60% of itself."}, "notes": ["Our DFT code projects the states on free atoms' orbitals, made orthogonal by Löwdin's method, and our own script averages over energy, so counts and shares are approximate.", "A shell's centre is the mean energy of the middle 80% of its filled states, over all its element's atoms, and its marks are the means around their 10% and 90% points. Its count includes its share of the bonds, so a formally empty shell has one too.", "What a shell has below the lowest energy that is counted, as in the 2s bands of N, O and F, is left out, so its count can be short.", "Energies are from the valence-band top, and states are counted down to −12 eV. A shell may have gaps between its marks, so its centre is a mean and needn't be a level. Weight in a distant band can pull a mark far out, and the centre too.", "The U lowers the filled states of the shell that it acts on and raises the empty ones, so these figures depend on its size.", "The shares of the highest filled and the lowest empty state are means over any states that are degenerate with them. Those within 0.3 eV can differ, since a flatter band nearby can outweigh that state.", "The rest of the states lies in shells that aren't named, such as most elements' outer s, or in no orbital, as between the atoms. Most metals' empty p shells aren't projected on, so their neighbours' counts and shares take in part of that weight.", "The empty d shell of Ra is projected on for the shares, and not for the counts.", "The d shell of Ra is wide enough to take in part of the neighbours' states, so its weight in the filled states can be too high.", "The values leave out spin–orbit coupling.", "The remaining notes are on the crystal's structure and ground state.", "Nearly all the compounds of Ra from which the hull is built are copies of like elements' compounds, so a missing competing phase is likelier than usual.", "In our tests on oxides, the gap in r²SCAN with a U missed measured ones by 0.5 eV on average, and was about as often too wide as too narrow.", "r²SCAN+U can choose the wrong magnetic order, or give one to a crystal that really has none."], "caution": "The crystal's structure or ground state is in some doubt; see the notes after the results.", "structure": {"cell": {"a": 8.226}, "sites": [["Ra", "8c", 0.25, 0.25, 0.25], ["Co", "4a", 0, 0, 0], ["Mo", "4b", 0.5, 0.5, 0.5], ["O", "24e", 0.2646, 0, 0]], "relaxed_in": "r²SCAN+U (U = 2.3 eV on Co and 2.7 eV on Mo)", "starting_structure": "a guess, made by putting other elements into another crystal's structure, with its cell estimated from like compounds, by learned potentials and a fit to DFT's volumes"}, "values": {"filled_shells": {"Co 3d": {"electrons_per_atom": 7.2, "centre_eV": -2.72, "lower_mark_eV": -5.0, "upper_mark_eV": -0.3}, "Mo 4d": {"electrons_per_atom": 3.4, "centre_eV": -4.03, "lower_mark_eV": -6.0, "upper_mark_eV": -2.8}, "O 2p": {"electrons_per_atom": 5.1, "centre_eV": -2.14, "lower_mark_eV": -4.9, "upper_mark_eV": -0.5}}, "shares_within_0.3_eV_of_the_valence_band_top_percent": {"O 2p": 51, "Co 3d": 45, "Ra 6d": 1, "Mo 4d": 1, "the rest": 2}, "shares_within_0.3_eV_of_the_conduction_band_bottom_percent": {"Mo 4d": 53, "O 2p": 22, "Co 3d": 15, "Ra 6d": 6, "the rest": 4}, "shares_of_the_highest_filled_state_percent": {"O 2p": 49, "Co 3d": 47, "Ra 6d": 1, "the rest": 2}, "shares_of_the_lowest_empty_state_percent": {"Mo 4d": 59, "O 2p": 17, "Co 3d": 11, "Ra 6d": 10, "the rest": 3}}, "ground_state": {"method": "r²SCAN+U", "program": "our DFT code", "energy_above_hull_meV_per_atom": 0, "magnetic_order": "antiferromagnetic"}, "notes_on_the_results": {"notes": ["The remaining notes are on the crystal's structure and ground state.", "The electrons with a U may settle in several states, and this is the lowest that a search found in this cell."]}, "run_times": {"this_property": ["Our DFT code, r²SCAN+U single point with density of states, 2 runs (20 atoms, 108 k-points, 864-point k-mesh for the density of states, spin-polarised): 50 to 98 s each on 16 vCPUs.", "Of these, the runs added for the analysis of the shells (methods run: r²SCAN+U) used 13 vCPU-minutes.", "Of these, the runs added for the analysis of the band edges (methods run: r²SCAN+U) used 26 vCPU-minutes.", "A calculation may also rest on runs that weren't added for it."]}}